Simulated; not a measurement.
{"formula": "Ba2SmInSe5", "space_group": "Cmc2_1", "property": "the gap in a hybrid made for molecules, with unscreened exchange at long range", "method": {"name": "a long-range corrected hybrid, starting from the crystal as relaxed in r²SCAN+rVV10", "program": "dft", "settings": {"hybrid": "LC-wPBE"}, "run_in": "LC-ωPBE", "as_run": ["The DFT code calculated the crystal as relaxed in r²SCAN+rVV10, with no atom moved, in LC-ωPBE, which has no exact exchange at short range and 100% at long range, on PBE."], "in_general": "CAM-B3LYP (Yanai et al., 2004) and LC-ωPBE (Vydrov and Scuseria, 2006) lack a crystal's screening. Spin–orbit coupling and zero-point motion are left out. Allowing for those, in our tests CAM-B3LYP's gaps were 1 to 3 eV too wide in semiconductors and main-group oxides, and LC-ωPBE's 4 to 5, reaching 5 and 7 with partly filled d shells. CAM-B3LYP was within about 1 eV in alkali halides and alkaline-earth fluorides. The DFT code gives the levels and the moments. Our own scripts find the band edges, taking levels between the k-mesh's points from a like hybrid of shorter range.", "caveats": ["The 4f electrons of Sm are held in the core, so these bands lack their levels, some of which may really lie inside a gap.", "Our PAW files hold the 4f electrons of Sm in the core, as those of a trivalent ion, so its 4f moments and levels are left out unless a method treats that shell by name."]}, "notes": ["The DFT code calculated the crystal as relaxed in r²SCAN+rVV10, with no atom moved, in LC-ωPBE, which has no exact exchange at short range and 100% at long range, on PBE.", "The 4f electrons of Sm are held in the core, so these bands lack their levels, some of which may really lie inside a gap."], "values": {"band_gap_by_LC-ωPBE_in_eV": 6.54}, "structure": {"cell": {"a": 4.302, "b": 18.905, "c": 13.325}, "sites": [["Ba", "4a", 0, 0.1164, 0], ["Ba", "4a", 0, 0.1312, 0.3675], ["Sm", "4a", 0, 0.211, 0.6646], ["In", "4a", 0, 0.4486, 0.2449], ["Se", "4a", 0, 0.0481, 0.6322], ["Se", "4a", 0, 0.2909, 0.021], ["Se", "4a", 0, 0.3143, 0.3158], ["Se", "4a", 0, 0.3588, 0.6813], ["Se", "4a", 0, 0.4948, 0.9166]], "relaxed_in": "r²SCAN+rVV10", "starting_structure": "a measured one from the Crystallography Open Database"}, "notes_on_the_results": {"notes": ["Band gap (LC-ωPBE): 6.54 eV, direct, at Γ. r²SCAN+rVV10's own gap is 1.51 eV, and direct."]}, "run_times": {"this_calculation": ["LC-ωPBE single point (18 atoms, 20 k-points): 1.9 min on 32 vCPUs (AMD EPYC).", "The DFT code, double-range-separated hybrid single point with band energies (18 atoms, 20 k-points, bands at 2 k-points): 2.8 min on 32 vCPUs (AMD EPYC).", "Together these used 2.5 vCPU-hours."]}}